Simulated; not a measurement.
{"formula": "RbYbBr3", "space_group": "Pnma", "property": "orbital make-up of the electronic states", "method": {"name": "r²SCAN+rVV10, with Löwdin's projections of the states", "program": "our DFT code", "known_error": "In our tests on 61 crystals, our DFT code and VASP agreed within 0.05 eV on a centre and 1 point on a share nine times in ten, but another choice of orbitals often changes a share by 10 to 60% of itself, and typically moves a centre by 0.1 eV, or by 0.3 for an early metal's d and 0.7 for a metal's p."}, "notes": ["Our DFT code projects the states on free atoms' orbitals, made orthogonal by Löwdin's method, and our own script averages over energy, so counts and shares are approximate.", "A shell's centre is the mean energy of the middle 80% of its filled states, over all its element's atoms, and its marks are the means around their 10% and 90% points. Its count includes its share of the bonds, so a formally empty shell has one too.", "Energies are from the valence-band top, and states are counted down to −12 eV, or −17 for Rb 4p, Yb 5d and Br 4p. A shell may have gaps between its marks, so its centre is a mean and needn't be a level. Weight in a distant band can pull a mark far out, and the centre too.", "The shares of the highest filled and the lowest empty state are means over any states that are degenerate with them. Those within 0.3 eV can differ, since a flatter band nearby can outweigh that state.", "The d shell of Yb is wide enough to take in part of the neighbours' states, so its weight in the filled states can be too high.", "These states are calculated without spin–orbit coupling, which would split Br 4p, Rb 4p and Yb 4f, and could mix or swap the make-up of the band edges.", "The remaining notes are on the crystal's structure and ground state.", "r²SCAN binds trivalent Yb too weakly, by about 0.6 eV for each Yb atom beyond its usual error, and divalent YbCl₂ by 0.4, in our tests against measurement.", "r²SCAN puts ytterbium's filled 4f states too high, so the real gap may be much wider than r²SCAN's.", "With spin–orbit coupling a gap in r²SCAN+rVV10 is usually too narrow, so it needn't be nearer the real one than the gap without."], "caution": "Some of these results are doubtful; see the notes after them.", "values": {"filled_shells": {"Rb 4p": {"electrons_per_atom": 6.0, "centre_eV": -13.09, "lower_mark_eV": -13.1, "upper_mark_eV": -13.1}, "Yb 5d": {"electrons_per_atom": 1.0, "centre_eV": -5.59, "lower_mark_eV": -6.1, "upper_mark_eV": -4.9}, "Yb 4f": {"electrons_per_atom": 14.0, "centre_eV": -0.07, "lower_mark_eV": -0.1, "upper_mark_eV": 0.0}, "Br 4p": {"electrons_per_atom": 5.5, "centre_eV": -5.25, "lower_mark_eV": -6.2, "upper_mark_eV": -4.6}}, "shares_within_0.3_eV_of_the_valence_band_top_percent": {"Yb 4f": 99}, "shares_within_0.3_eV_of_the_conduction_band_bottom_percent": {"Br 4p": 2, "Yb 5d": 1, "the rest": 96}, "shares_of_the_highest_filled_state_percent": {"Yb 4f": 98, "Br 4p": 2}, "shares_of_the_lowest_empty_state_percent": {"Yb 5d": 1, "the rest": 99}}, "structure": {"cell": {"a": 8.016, "b": 11.112, "c": 7.632}, "sites": [["Rb", "4c", 0.0715, 0.25, 0.4767], ["Yb", "4a", 0, 0, 0], ["Br", "4c", 0.4871, 0.25, 0.5842], ["Br", "8d", 0.198, 0.5422, 0.6931]], "relaxed_in": "r²SCAN+rVV10", "starting_structure": "a calculated one from the Materials Project"}, "ground_state": {"method": "r²SCAN+rVV10", "program": "our DFT code", "energy_above_hull_meV_per_atom": 9, "magnetic_order": "none"}, "notes_on_the_results": {"notes": ["The highest energy at which Rb 4p holds most of the states is −13.04 eV, and the next band begins 5.90 eV above that.", "The rest of the states lies in shells that aren't named, such as most elements' outer s, or in no orbital, as between the atoms. At the conduction-band bottom it is so large that the named shells are a poor description. Most metals' empty p shells aren't projected on, so their neighbours' counts and shares take in part of that weight.", "The remaining notes are on the crystal's structure and ground state.", "The crystal lies 9 meV per atom above another structure of this formula, one from Alexandria in space group Cmcm."]}, "run_times": {"this_property": ["Our DFT code, r²SCAN+rVV10 single point with density of states (20 atoms, 48 k-points, 280-point k-mesh for the density of states): 55 s on 16 vCPUs (AMD EPYC)."]}}